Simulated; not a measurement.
{"formula": "Ti", "space_group": "P6/mmm", "property": "lattice thermal conductivity", "of": {"temperature_K": 600}, "method": {"name": "the phonons' Boltzmann equation with three-phonon, four-phonon and isotope scattering but none by electrons, and wave-like tunnelling between branches, on forces from r²SCAN", "program": "The DFT code, phono3py 4.13 and FourPhonon 1.3, with our own scripts for the force constants", "known_error": "In our test on six metals, against the lattice's part in published calculations that have the electrons' scattering, three came within 15% and three were about 2 to 4 times too high, and four carbides and nitrides that we checked for their high values were 4 to 9 times too high."}, "notes": ["The conductivity is a mean over directions, for the perfect lattice as it is at 0 K, whether or not that survives to this temperature.", "The force constants were fitted to the forces in 78 randomly displaced supercells.", "In r²SCAN the crystal has no gap, or one of under 0.1 eV. Heat that electrons carry, which is most of a good metal's, is left out, and so is their scattering of phonons. In our test, InAs, InSb and black phosphorus, whose calculated gaps are under 0.1 eV, came within 13% of their measured conductivities. Cu, TiC and θ-TaN came within 15% of the lattice's part in published calculations that have that scattering, but W was 4 times as high. Al was about 2 to 3.5 times as high as published even without it.", "The strongest bonds set the cubic forces' share, which says little of a loosely held atom.", "The carriers' medians are weighted by the heat that each mode carries, and that of the free path needn't be the product of the other two. These medians follow whichever modes still carry the heat, so more scattering can raise them.", "The carriers' speed along a direction is only its part that way, and the figures that name no direction are of the mean.", "Branches are counted from the lowest at each wavevector.", "The phonons' mesh has 5,625 wavevectors, and a listed mode's share of the heat is that of all its equivalent wavevectors together. The modes nearest Γ also stand for the longer waves that the mesh misses, so their shares, and those of the lowest frequencies, depend on the mesh. The four-phonon rates are sampled at random, so the lifetime and share of a mode that is scattered mostly that way can be far off.", "Tunnelling between branches is in the conductivity, and is left out of the shares of the heat and of the medians. Tunnelling isn't calculated again for any figure in grains, with one isotope or without four-phonon scattering.", "The grains' walls are taken to scatter every phonon.", "The heat capacity and the diffusivity too are the vibrations' alone.", "The supercells' electrons are smeared by 0.2 eV, which weakens any anomaly that comes from the Fermi surface.", "Wavevectors q are in the reciprocal axes of the conventional cell."], "values": {"conductivity_W_per_m_K": 8.9, "conductivity_by_axis_W_per_m_K": {"a": 6.1, "b": 6.1, "c": 15}, "isotopically_pure_conductivity_W_per_m_K": 9.3, "conductivity_in_100_nm_grains_W_per_m_K": 7.4, "lattice_thermal_diffusivity_mm2_per_s": 3.7, "isochoric_heat_capacity_MJ_per_m3_K": 2.39, "heat_carriers": {"median_free_path_nm": 12, "median_speed_km_per_s": 3.3, "median_lifetime_ps": 3.7, "percent_of_heat_capacity_that_carries_half_the_heat": 5.8}, "heat_carriers_along_the_best_direction": {"median_speed_km_per_s": 3.1, "median_lifetime_ps": 4.0, "percent_of_heat_capacity_that_carries_half_the_heat": 3.7}, "heat_carriers_along_the_worst_direction": {"median_speed_km_per_s": 2.2, "median_lifetime_ps": 3.3, "percent_of_heat_capacity_that_carries_half_the_heat": 2.8}, "frequency_below_which_heat_is_carried_cm-1": {"50%": 170, "90%": 234}, "percent_of_heat_by_frequency_cm-1": {"0 to 50": 14, "50 to 100": 12, "100 to 150": 15, "150 to 200": 30, "200 to 250": 23, "250 to 300": 6}, "percent_of_heat_by_branch": {"1": 9, "2": 17, "3": 19, "4": 10, "5": 14, "6": 13, "7 to 9": 18}, "modes_that_carry_the_most_heat": [{"branch": 3, "at": "q = (1/15, 0, 1/25)", "equivalent_wavevectors": 12, "frequency_cm-1": 47, "speed_km_per_s": 6.4, "lifetime_ps": 16, "percent_of_heat": 2.1}, {"branch": 3, "at": "q = (1/15, 0, 0)", "equivalent_wavevectors": 6, "frequency_cm-1": 36, "speed_km_per_s": 6.4, "lifetime_ps": 23, "percent_of_heat": 1.8}, {"branch": 3, "at": "q = (0, 0, 1/25)", "equivalent_wavevectors": 2, "frequency_cm-1": 35, "speed_km_per_s": 7.4, "lifetime_ps": 56, "percent_of_heat": 1.7}, {"branch": 2, "at": "q = (1/15, 0, 1/25)", "equivalent_wavevectors": 12, "frequency_cm-1": 31, "speed_km_per_s": 4.2, "lifetime_ps": 27, "percent_of_heat": 1.5}, {"branch": 3, "at": "q = (1/15, 0, 2/25)", "equivalent_wavevectors": 12, "frequency_cm-1": 75, "speed_km_per_s": 6.7, "lifetime_ps": 13, "percent_of_heat": 1.5}, {"branch": 2, "at": "q = (1/15, 0, 0)", "equivalent_wavevectors": 6, "frequency_cm-1": 20, "speed_km_per_s": 3.6, "lifetime_ps": 46, "percent_of_heat": 1.1}, {"branch": 1, "at": "q = (1/15, 0, 0)", "equivalent_wavevectors": 6, "frequency_cm-1": 19, "speed_km_per_s": 3.3, "lifetime_ps": 44, "percent_of_heat": 0.9}, {"branch": 1, "at": "q = (1/15, 0, 1/25)", "equivalent_wavevectors": 12, "frequency_cm-1": 25, "speed_km_per_s": 3.4, "lifetime_ps": 24, "percent_of_heat": 0.9}], "heat_capacity_weighted_anharmonic_linewidth_percent_of_frequency": 2.3, "cubic_forces_at_classical_thermal_displacements_percent_of_harmonic": 18, "four_phonon_percent_of_heat_carrying_phonons_scattering": 24, "tunnelling_percent_of_conductivity": 2}, "structure": {"cell": {"a": 4.568, "c": 2.825}, "sites": [["Ti", "1a", 0, 0, 0], ["Ti", "2d", "1/3", "2/3", 0.5]], "relaxed_in": "r²SCAN", "starting_structure": "a calculated one from the Materials Project"}, "ground_state": {"method": "r²SCAN", "program": "dft", "energy_above_hull_meV_per_atom": 6, "magnetic_order": "none"}, "notes_on_the_results": {"notes": ["The conductivity would be 46% higher without four-phonon scattering, and 4% lower in the relaxation-time approximation.", "Our own correction for the longest sound waves, which phono3py's mesh samples poorly, gives 4% of the conductivity.", "A separate calculation of its harmonic spectrum, by frozen waves, found no imaginary mode at its own wavevectors.", "The remaining notes are on the crystal's structure and ground state.", "The crystal lies 6 meV per atom above another structure of this formula, one from the Materials Project in space group P6/mmm, which starts out like this one and relaxes to a lower minimum."]}, "run_times": {"this_property": ["Drawing of randomly displaced supercells: 1 s on 4 vCPUs (AMD EPYC).", "r²SCAN single point, 82 runs: from 9 s (18 atoms, 60 k-points) to 1.8 min (30 atoms, 80 k-points) on 16 vCPUs, summing to 38 min.", "phono3py and FourPhonon, phonon Boltzmann transport with three-phonon scattering and randomly sampled four-phonon processes, after a fit of force constants to given forces (3 atoms, 5,625 three-phonon q-points): 5.8 min on 16 vCPUs (AMD EPYC).", "Together these used 12 vCPU-hours."]}}